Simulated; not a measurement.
{"formula": "MnFe(PO4)2", "space_group": "Pmn2_1", "property": "dielectric response", "method": {"name": "r²SCAN+U (U = 1.7 eV on Mn and 2.5 eV on Fe) finite displacements for the vibrations and the Born charges, by forces and Berry phases, and HSE06 perturbation theory for the electronic permittivity, at 0 K, in its magnetic order", "program": "dft", "known_error": "In our tests of this method on magnetic insulators in which HSE06 gave a value, most of them with a U, the electronic permittivity was typically 5% from the measured one (12 crystals, whose mean errors reached 10%), and the static one typically 7% (15, many measured at room temperature, whose mean errors reached 21%)."}, "notes": ["Perturbation theory here doesn't take r²SCAN with spin, so the electronic permittivity is HSE06's, on the same structure.", "The indices and the reflectance, at normal incidence, hold well below the gap and above the vibrations, and the polarisability is by Clausius and Mossotti's relation. A single permittivity is a mean over directions, and the single index and the reflectance follow from the mean electronic permittivity. The principal indices are listed lowest first, and the birefringence is their spread.", "Tensors have x along a and y in the plane of a and b, and a Born tensor is that of the atom at its site's listed position, with a row for each direction of the field. An element's sites are numbered in the structure's order.", "The listed frequencies are harmonic, at Γ and transverse, with each degenerate set given once. Stability away from Γ wasn't calculated.", "The static permittivity is for a cell that keeps its shape, so it leaves out any part from a piezoelectric strain.", "The remaining notes are on the crystal's structure and ground state.", "In our tests on oxides, the gap in r²SCAN with a U missed measured ones by 0.5 eV on average, and was about as often too wide as too narrow.", "r²SCAN+U can choose the wrong magnetic order, or give one to a crystal that really has none."], "structure": {"cell": {"a": 5.898, "b": 9.765, "c": 4.81}, "sites": [["Mn", "2a", 0, 0.0354, 0], ["Fe", "2a", 0, 0.5249, 0.377], ["P", "2a", 0, 0.3446, 0.8255], ["P", "2a", 0, 0.8487, 0.5205], ["O", "2a", 0, 0.1914, 0.7655], ["O", "2a", 0, 0.3688, 0.136], ["O", "2a", 0, 0.6951, 0.5708], ["O", "2a", 0, 0.8735, 0.2061], ["O", "4b", 0.2021, 0.4189, 0.6777], ["O", "4b", 0.2035, 0.9185, 0.6665]], "relaxed_in": "r²SCAN+U (U = 1.7 eV on Mn and 2.5 eV on Fe)", "starting_structure": "a calculated one from the Alexandria database"}, "values": {"static_permittivity": 9.6, "electronic_permittivity": 3.55, "ionic_permittivity": 6.04, "refractive_index": 1.89, "principal_refractive_indices": [1.828, 1.889, 1.938], "birefringence": 0.11, "reflectance_below_the_gap": 0.094, "electronic_polarisability_Å3_per_formula_unit": 15.2, "static_permittivity_tensor": [[12.3, 0, 0], [0, 8.37, 0], [0, 0, 8.13]], "electronic_permittivity_tensor": [[3.57, 0, 0], [0, 3.76, 0], [0, 0, 3.34]], "born_charges_e": [{"site": "Mn", "mean": 3.53, "tensor": [[3.95, 0, 0], [0, 3.57, -0.59], [0, -0.29, 3.08]]}, {"site": "Fe", "mean": 3.8, "tensor": [[3.86, 0, 0], [0, 4.0, 0.56], [0, 0.04, 3.54]]}, {"site": "P1", "mean": 4.03, "tensor": [[3.4, 0, 0], [0, 4.9, 0.71], [0, -0.71, 3.77]]}, {"site": "P2", "mean": 4.29, "tensor": [[4.33, 0, 0], [0, 4.73, -1.11], [0, 0.47, 3.81]]}, {"site": "O1", "mean": -1.94, "tensor": [[-0.92, 0, 0], [0, -3.68, 0.24], [0, 0.63, -1.22]]}, {"site": "O2", "mean": -1.88, "tensor": [[-1.04, 0, 0], [0, -1.86, -1.16], [0, -0.89, -2.73]]}, {"site": "O3", "mean": -2.11, "tensor": [[-1.23, 0, 0], [0, -3.98, -0.18], [0, -0.17, -1.13]]}, {"site": "O4", "mean": -1.78, "tensor": [[-1.0, 0, 0], [0, -1.85, 1.51], [0, 0.74, -2.49]]}, {"site": "O5", "mean": -1.95, "tensor": [[-2.54, -0.46, -0.29], [-0.29, -1.55, 0.42], [-0.14, 0.58, -1.76]]}, {"site": "O6", "mean": -2.02, "tensor": [[-3.14, -0.74, -0.04], [-0.36, -1.37, -0.2], [-0.04, -0.43, -1.55]]}], "infrared_active_frequencies_cm-1": [73, 104, 142, 146, 159, 173, 178, 200, 201, 223, 226, 234, 239, 246, 260, 298, 299, 314, 317, 317, 338, 344, 365, 381, 394, 404, 433, 499, 502, 506, 522, 528, 551, 576, 588, 592, 598, 639, 649, 668, 680, 906, 927, 949, 949, 994, 995, 1016, 1029, 1053, 1065, 1075, 1091, 1112, 1204], "permittivity_that_each_adds": [0.01, 0.12, 0.48, 0.06, 0.16, 0.0, 0.26, 0.01, 0.95, 0.04, 0.37, 0.05, 0.13, 0.03, 0.32, 0.02, 0.13, 0.02, 0.0, 0.17, 0.01, 0.01, 0.71, 0.02, 0.05, 0.17, 0.18, 0.02, 0.0, 0.17, 0.09, 0.1, 0.0, 0.03, 0.01, 0.0, 0.0, 0.08, 0.0, 0.08, 0.0, 0.19, 0.15, 0.03, 0.01, 0.0, 0.02, 0.1, 0.16, 0.0, 0.09, 0.11, 0.09, 0.0, 0.0], "other_optical_frequencies_cm-1": [41, 151, 173, 192, 235, 243, 299, 313, 379, 404, 500, 547, 922, 977], "highest_polar_longitudinal_frequency_cm-1": 1226}, "ground_state": {"method": "r²SCAN+U", "program": "dft", "energy_above_hull_meV_per_atom": 11, "magnetic_order": "antiferromagnetic"}, "notes_on_the_results": {"notes": ["Of the 6.04 that the ions add to the mean permittivity, 0.95 comes from the vibration at 201 cm⁻¹ (kinetic energy 48% O, 32% Fe and 16% P), 0.71 from that at 365 cm⁻¹ (42% Fe and 41% O) and 0.48 from that at 142 cm⁻¹ (81% O and 13% Fe). The lowest vibration that adds 0.1 or more is at 104 cm⁻¹ (39% O, 32% Fe and 20% Mn), and adds 0.12. The polar vibrations' mean frequency, weighted by what each adds and taken over inverse squares, is 237 cm⁻¹.", "The lowest optical vibration's kinetic energy is 69% O, 17% P and 14% Mn, and the highest one's 61% O and 39% P.", "For comparison, the crystal was relaxed again and calculated wholly in PBEsol, with a U of 3.5 eV on Fe and 3.9 eV on Mn. Its volume there is 1.4% larger. Its gap on the k-mesh is then 1.38 eV. That gives a mean electronic permittivity of 4.47 and a static one of 10.9, with the lowest vibration at 40 cm⁻¹. That relaxation, and any run in PBEsol with phonons or Berry phases, count in this record's times, but not in its values."]}, "run_times": {"this_property": ["r²SCAN+U finite-difference Γ-point phonons with their ground state (24 atoms, 48 k-points, spin-polarised): 11 min on 16 vCPUs (AMD EPYC).", "r²SCAN+U single point with Berry-phase polarisation, 45 runs (24 atoms, 90 k-points, spin-polarised): 18 to 39 s each on 16 vCPUs, summing to 20 min.", "HSE06 single point (24 atoms, 18 k-points, spin-polarised): 3.1 min on 16 vCPUs (AMD EPYC).", "HSE06 DFPT permittivity and Born charges with their ground state (24 atoms, 18 k-points, further k-points of its own for the field's response, spin-polarised): 7.9 min on 32 vCPUs (AMD EPYC).", "PBEsol+U single point, 4 runs (24 atoms, spin-polarised): from 14 s to 36 s (both of those: 16 k-points, light settings) on 4 vCPUs, summing to 1.7 min.", "PBEsol+U single point (24 atoms, 144 k-points, spin-polarised): 27 s on 16 vCPUs (AMD EPYC).", "PBEsol+U search for the lowest filling of the orbitals, 2 runs (24 atoms, 12 k-points, spin-polarised, light settings): 16 to 25 s each on 4 vCPUs.", "PBEsol+U relaxation (24 atoms, 36 k-points, spin-polarised, 7 steps): 17 s on 16 vCPUs (AMD EPYC).", "PBEsol+U single point with band energies, 3 runs (24 atoms, 144 k-points, spin-polarised): from 24 s (bands at 10 k-points) to 50 s (bands at 96 k-points) on 16 vCPUs (AMD EPYC), summing to 1.7 min.", "PBEsol+U DFPT Γ-point phonons, permittivity and Born charges with their ground state (24 atoms, 80 k-points, further k-points of its own for the field's response, spin-polarised): 6.3 min on 16 vCPUs (AMD EPYC).", "Together these used 16 vCPU-hours."]}}